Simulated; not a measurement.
{"formula": "Fe2CuAl2", "space_group": "R-3m", "property": "optical response and colour of a metal", "method": {"name": "r²SCAN", "program": "dft", "known_error": "In our tests on 21 metals, its reflectance near 633 nm missed the measured one by 4 percentage points in the median, but by 19 to 28 in copper, TiN and AuAl₂, and in an earlier test by 38 in VN."}, "notes": ["The spectrum is that of independent particles, without local fields or spin–orbit coupling. The free electrons' damping isn't calculated, but taken as 0.1 eV. The transitions between bands are smeared by 0.1 eV, and their lifetimes, which would smooth peaks and dips, are left out.", "A reflectance is a flat surface's at normal incidence, and the colour is that of its mirror reflection in daylight. They and ε are means over polarisations. The film is free-standing and has that mean ε, and the sunlight is AM1.5G. The sphere is far smaller than the wavelength, and a value for a range is a mean over photon energy.", "r²SCAN puts the filled d bands of Cu too high, so any transitions from them begin too low, in a true metal by some tenths of an eV. These are the figures of the magnetic order that is given, and can change much with that order. The plasma energy and colour can be far off if the moments are false.", "The lowest plasmon is taken as the first energy at which ε₁ rises through zero with an ε₂ under 2, or under 5 if that zero is sharp. The strongest peak of energy loss can lie far higher. Over 8 eV ε₁ often grazes zero, so the plasmon can be many eV wide, and another zero could have counted. Its energy hasn't been tested against measurement.", "The remaining notes are on the crystal's structure and ground state.", "r²SCAN puts the magnetic metals Cr, Fe and Co too low in energy beside many of their compounds, so one that has been made can seem unstable, most of all where that element is among its competing phases.", "r²SCAN can give a metal moments that are too large, or that the real one lacks, and can choose the wrong order."], "structure": {"cell": {"a": 4.086, "c": 13.001}, "sites": [["Fe", "6c", 0, 0, 0.193], ["Cu", "3a", 0, 0, 0], ["Al", "6c", 0, 0, 0.3977]], "relaxed_in": "r²SCAN", "starting_structure": "a calculated one from the Alexandria database"}, "values": {"unscreened_plasma_energy_of_free_electrons_eV": 3.39, "least_unscreened_plasma_energy_over_polarisations_eV": 2.19, "polarisation_of_plasmon_and_onset": "across c", "lowest_plasmon_eV": 17.38, "interband_onset_eV": null, "reflectance_percent": {"450 nm": 49, "550 nm": 56, "633 nm": 53, "650 nm": 54}, "permittivity_at_633_nm": {"ε1": 2.4, "ε2": 21}, "interband_ε2": {"0.5 eV": 60, "0.75 eV": 40, "1 eV": 32, "1.25 eV": 35, "1.5 eV": 30, "2 eV": 22, "3 eV": 12, "5 eV": 12}, "colour_CIELAB": {"L*": 79, "a*": -4, "b*": 6, "C*": 7}, "sunlight_absorbed_by_an_opaque_piece_percent": 43, "daylight_through_a_10_nm_film_percent": 21, "width_of_hyperbolic_range_eV": 0.0, "absorption_of_a_small_sphere_in_water_um2_per_um3": {"400 to 700 nm": 15, "700 to 1350 nm": 4.8}, "mean_interband_ε2_from_800_to_2500_nm": 38}, "ground_state": {"method": "r²SCAN", "program": "dft", "energy_above_hull_meV_per_atom": 43, "magnetic_order": "antiferromagnetic"}, "notes_on_the_results": {"notes": ["The free electrons' plasma energy is 3.39 eV (3.8 across c and 2.2 along c). The plasmon is given for light polarised across c, where the crystal conducts best. That polarisation's ε₁ first rises through zero at 1.00 eV, but with an ε₂ of 29 that is too damped to count as a plasmon. The lowest zero that is sharp, or has little loss, is the plasmon at 17.38 eV.", "For light polarised across c, the ε₂ of the transitions between bands is already over 1 at 0.3 eV, the lowest energy that is looked at, so no onset is given. A clear window, in which it stays under 1 just above the plasmon, is looked for only where the plasmon lies under 5 eV.", "At 633 nm, by axis, ε is 4.0 + 23i across c and −0.95 + 18i along c.", "The absorption of a small sphere of it in water has no strong, clear peak between 0.5 and 5 eV, but rises to 42 μm² per μm³ by 5 eV. The sphere's plasmon needs ε₁ near −3.5 and a small ε₂.", "From 2.52 eV to 3.38 eV, ε₁ is negative for one polarisation and positive for another, and that is the widest of several such stretches. But to count as hyperbolic it has to be larger in size than ε₂ in both, and no such range is 0.05 eV wide. Within that stretch it comes nearest at 2.79 eV, where ε is −2.9 + 14i across c and 2.0 + 9.8i along c."]}, "run_times": {"this_property": ["r²SCAN single point with independent-particle optics (10 atoms, 722 k-points, 361-point k-mesh for the optics, 119 bands, k·p interpolation between the k-points, spin-polarised): 65 s on 16 vCPUs (AMD EPYC)."]}}